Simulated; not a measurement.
{"formula": "NaInTa(PO4)3", "space_group": "R3c", "property": "Bader charges", "method": {"name": "r²SCAN, with Bader's analysis of the density", "program": "our DFT code", "known_error": "In our tests on over 100 crystals, our DFT code's and VASP's mean charges of an element differed by 0.01 e in the median, and by about 0.3 e at most, in perchlorates, where our DFT code's match a calculation with all the electrons."}, "notes": ["Sites are numbered by element in the order of the structure's list, and are given only where an element's atoms differ by 0.05 e or more.", "A Bader charge is not an oxidation state: in a salt it's usually smaller, and in an alloy it also counts how the atoms share the space.", "Our own script averages the atoms' charges, and gives any maximum of the density on a bond between two like atoms of a non-metal or metalloid to those atoms.", "The values leave out spin–orbit coupling.", "The remaining notes are on the crystal's structure and ground state.", "In a wide-gap oxide of Ti, V, Nb, Ta, Mo or W, the gap in r²SCAN is typically 0 to 15% below the measured edge of absorption, by our tests."], "values": {"mean_charges_e": {"Na": 0.91, "In": 2.19, "Ta": 3.15, "P": 3.91, "O": -1.5}, "charges_of_unlike_sites_e": {"O1": -1.53, "O2": -1.47, "O3": -1.54, "O4": -1.45}, "mean_basin_volumes_Å3": {"Na": 9.7, "In": 10.6, "Ta": 9.2, "P": 2.8, "O": 16.8}}, "structure": {"cell": {"a": 8.777, "c": 22.171}, "sites": [["Na", "6a", 0, 0, 0.001], ["In", "6a", 0, 0, 0.1417], ["Ta", "6a", 0, 0, 0.3517], ["P", "18b", 0.0433, 0.3709, 0.4119], ["O", "18b", 0.0067, 0.2053, 0.6885], ["O", "18b", 0.0363, 0.1892, 0.4101], ["O", "18b", 0.1473, 0.4752, 0.7488], ["O", "18b", 0.1583, 0.4706, 0.4687]], "relaxed_in": "r²SCAN", "starting_structure": "a calculated one from the Materials Project"}, "ground_state": {"method": "r²SCAN", "program": "our DFT code", "energy_above_hull_meV_per_atom": 21, "magnetic_order": "none"}, "notes_on_the_results": {"notes": ["The basins leave out 3% of the cell, where the density is under 0.001 electrons per bohr³."]}, "run_times": {"this_property": ["Our DFT code, r²SCAN single point with Bader charges (36 atoms, 108 k-points): 48 s on 16 vCPUs (Intel Xeon)."]}}